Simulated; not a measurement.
{"formula": "PbCoHBP2O9", "space_group": "P-1", "property": "refractive index and optical absorption", "method": {"name": "r²SCAN+U by independent particles, moved to HSE06's gap, without excitons, local fields, phonons or spin–orbit coupling", "program": "dft", "known_error": "We have no test on magnets, and in our tests on 54 other crystals with direct gaps over 1.2 eV, it missed the refractive index measured below the gap by 3% on average."}, "notes": ["In a magnet one shift for all transitions is crude, and those within an ion's own shell, which colour many such crystals, are missing. If p, d or f levels of Pb form a band edge, spin–orbit coupling mixes them, which can brighten a weak or forbidden transition, though not one that parity forbids, and can shrink the spread between polarisations.", "The onsets share the error of HSE06's gap. In our tests on 44 magnetic insulators of 3d metals, HSE06 missed the measured gap, mostly an edge of absorption, by 0.7 eV on average, and was usually too wide.", "Coordinates of k are in the reciprocal axes of the conventional cell.", "The remaining notes are on the crystal's structure and ground state.", "In our tests on oxides, the gap in r²SCAN with a U missed measured ones by 0.5 eV on average, and was about as often too wide as too narrow.", "r²SCAN+U can choose the wrong magnetic order, or give one to a crystal that really has none."], "structure": {"cell": {"a": 5.222, "b": 7.888, "c": 8.401, "alpha": 89.96, "beta": 79.36, "gamma": 87.75}, "sites": [["Pb", "2i", 0.2312, 0.3047, 0.0808], ["Co", "2i", 0.2311, 0.8016, 0.1977], ["H", "2i", 0.0227, 0.8332, 0.5006], ["B", "2i", 0.3749, 0.7457, 0.5452], ["P", "2i", 0.2723, 0.9352, 0.8191], ["P", "2i", 0.3066, 0.4306, 0.7044], ["O", "2i", 0.0115, 0.0302, 0.1998], ["O", "2i", 0.0595, 0.3734, 0.8144], ["O", "2i", 0.1994, 0.815, 0.4429], ["O", "2i", 0.2346, 0.6082, 0.6424], ["O", "2i", 0.2783, 0.7898, 0.942], ["O", "2i", 0.377, 0.3117, 0.554], ["O", "2i", 0.4003, 0.093, 0.8659], ["O", "2i", 0.444, 0.8716, 0.656], ["O", "2i", 0.4709, 0.5675, 0.2006]], "relaxed_in": "r²SCAN+U (U = 2.3 eV on Co)", "starting_structure": "a calculated one from the Materials Project"}, "values": {"refractive_index_at_long_wavelengths": 1.75, "electronic_permittivity": 3.08, "refractive_index_at_589_nm": 1.78, "refractive_index_at_589_nm_by_polarisation": {"perpendicular to the ac plane": 1.77, "at 4° from c": 1.77, "nearly perpendicular to the bc plane": 1.79}, "birefringence_at_long_wavelengths": 0.023, "birefringence_at_589_nm": 0.024, "abbe_number": 51, "onset_of_direct_absorption_at_1_per_μm_eV": 5.67, "onset_above_band_gap_eV": 0.71, "onset_of_direct_absorption_at_10_per_μm_eV": 6.61, "direct_absorption_at_589_nm_per_μm": 0, "efficiency_of_an_ideal_solar_cell_0.5_μm_thick_by_direct_absorption_percent": 0.0}, "ground_state": {"method": "r²SCAN+U", "program": "dft", "energy_above_hull_meV_per_atom": 0, "magnetic_order": "antiferromagnetic"}, "notes_on_the_results": {"notes": ["Every transition is moved up by 1.12 eV, which makes the least direct gap 4.96 eV, as in HSE06. That is also its band gap.", "The transition across r²SCAN+U's least direct gap, at the zone-boundary point k = (0.5, 0, 0), is forbidden or nearly so: its Kane energy 2|p|²/m is under 0.01 eV. The first transition at that point whose mean Kane energy is 1 eV or more lies 1.79 eV higher.", "Direct absorption that is under 1 per μm, but can still matter in a thick piece, begins at the least direct gap of 4.96 eV.", "Some polarisation reaches 1 per μm at 5.64 eV, and at 5.89 eV all of them do, a spread of 0.25 eV. The first polarisation lies at 45° from c and the last at 43° from c, 77° apart.", "Up to 12 eV, the mean ε₂, smoothed by 0.1 eV, has a peak of 3.6 at 8.5 eV."]}, "run_times": {"this_property": ["HSE06 single point with band energies (30 atoms, 18 k-points, bands at 6 k-points, spin-polarised): 3.3 min on 16 vCPUs (Intel Xeon).", "r²SCAN+U single point with independent-particle optics (30 atoms, 112 k-points, 188 bands, k·p interpolation between the k-points, spin-polarised): 4.5 min on 16 vCPUs (Intel Xeon).", "r²SCAN+U single point with independent-particle optics (30 atoms, 112 k-points, 1 k-point for the optics, 58 empty bands, spin-polarised): 3.6 min on 16 vCPUs (Intel Xeon).", "Together these used 3.1 vCPU-hours."]}}